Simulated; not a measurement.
{"formula": "Hf2TiPd4Sb4", "space_group": "I-42m", "property": "refractive index and optical absorption", "method": {"name": "r²SCAN by independent particles, moved to HSE06's gap, without excitons, local fields, phonons or spin–orbit coupling", "program": "dft", "known_error": "In our tests on 54 crystals with direct gaps over 1.2 eV, it missed the refractive index measured below the gap by 3% on average, while Abbe numbers were about a quarter too high, and absorption near the edge was often only half the measured."}, "notes": ["If p, d or f levels of Sb form a band edge, spin–orbit coupling mixes them, which can brighten a weak or forbidden transition, though not one that parity forbids, and can shrink the spread between polarisations.", "The onsets share the error of HSE06's gap. In our tests on nine compounds of Pd, Pt or Ir without moments, none an oxide, fluoride or chloride, HSE06 missed the measured gap by 0.3 eV on average, either way."], "caution": "The crystal's structure or ground state is in some doubt; see the notes after the results.", "structure": {"cell": {"a": 6.278, "c": 12.354}, "sites": [["Hf", "4d", 0, 0.5, 0.25], ["Ti", "2a", 0, 0, 0], ["Pd", "8i", 0.2343, 0.2343, 0.1268], ["Sb", "4c", 0, 0.5, 0], ["Sb", "4e", 0, 0, 0.2635]], "relaxed_in": "r²SCAN", "starting_structure": "a calculated one from the Open Quantum Materials Database"}, "values": {"refractive_index_at_long_wavelengths": 4.15, "electronic_permittivity": 17.2, "refractive_index_at_589_nm": 5.22, "refractive_index_at_589_nm_by_polarisation": {"across c": 4.94, "along c": 5.79}, "birefringence_at_long_wavelengths": 0.089, "birefringence_at_589_nm": 0.857, "abbe_number": null, "onset_of_direct_absorption_at_1_per_μm_eV": 1.35, "onset_above_band_gap_eV": 0.53, "onset_of_direct_absorption_at_10_per_μm_eV": 1.61, "direct_absorption_at_589_nm_per_μm": 52, "efficiency_of_an_ideal_solar_cell_0.5_μm_thick_by_direct_absorption_percent": 18.2}, "ground_state": {"method": "r²SCAN", "program": "dft", "energy_above_hull_meV_per_atom": 4, "magnetic_order": "none"}, "notes_on_the_results": {"notes": ["Every transition is moved up by 0.21 eV, which makes the least direct gap 1.07 eV, as in HSE06. The band gap in HSE06 is 0.82 eV, and without phonons nothing is absorbed between the two.", "The transition across r²SCAN's least direct gap, at Γ, is weak: its Kane energy 2|p|²/m is 0.09 eV, as a mean over polarisations (0.13 across c and 0.00 along c). That is summed over the 3 transitions within about 0.03 eV of the lowest. The first transition at that point whose mean Kane energy is 1 eV or more lies 1.32 eV higher.", "Some polarisation reaches 1 per μm at 1.25 eV, and at 1.49 eV all of them do, a spread of 0.24 eV. By axis, it is first reached at 1.25 eV across c and 1.49 eV along c.", "Up to 8 eV, the mean ε₂, smoothed, has a peak of 24 at 2.2 eV.", "Light of 589 nm lies above the direct gap, so the index there is the real part of a complex one, which we haven't tested and which can change fast with the wavelength. The mean index doesn't rise from 656 nm to 486, where it is 5.31 and 4.18, so it has no Abbe number.", "Sunlight (AM1.5G) offers 53.2 mA/cm² above the band gap of 0.82 eV, of which a film 500 nm thick on a mirror, with no reflection at its front, absorbs 37.5 by direct transitions. With only the radiative loss of a perfect absorber with that gap, a film's efficiency would be 18.2%.", "The remaining notes are on the crystal's structure and ground state.", "Without spin–orbit coupling, a narrow gap in r²SCAN of a compound of Sb, Te, Hg or Tl can be too wide as well as too narrow."]}, "run_times": {"this_property": ["HSE06 single point with band energies (11 atoms, 75 k-points, bands at 5 k-points): 96 s on 16 vCPUs (AMD EPYC).", "r²SCAN single point with independent-particle optics, 2 runs (11 atoms, 147 k-points): 49 s (1 k-point for the optics, 52 empty bands) and 12 min (81 empty bands) on 4 vCPUs (AMD EPYC).", "Together these used 79 vCPU-minutes."]}}